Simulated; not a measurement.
{"formula": "RbAmO3", "space_group": "Pm-3m", "property": "band gap", "method": {"name": "HSE06, without phonons or spin–orbit coupling", "program": "our DFT code", "known_error": "We have no test on such magnets, and in our tests on four magnetic dioxides of actinides HSE06 missed the measured gap by 0.3 eV on average."}, "notes": ["Whether the gap is direct is judged in the zone of the magnetic cell, which is twice as large as the crystal's primitive cell and folds its bands.", "With americium this gap may depend on the code: in our one test, of its diiodide, VASP's was 0.4 eV narrower than our DFT code's.", "Spin–orbit coupling, which is left out, splits a partly filled f shell, and may change this gap markedly.", "The remaining notes are on the crystal's structure and ground state.", "Nearly all the compounds of Am from which the hull is built are copies of like elements' compounds, so a missing competing phase is likelier than usual.", "A partly filled 5f shell has several states in r²SCAN, and a calculation can end in one that is up to 0.1 eV per atom above the lowest, with another gap and another ranking of the magnetic orders. In our tests against measurement, r²SCAN bound trivalent americium too weakly, by about 0.8 eV for each Am atom, and tetravalent by 0.4. So it can make americium divalent where it really isn't.", "r²SCAN puts the filled 5f levels of americium too high and the empty ones too low, so the real gap may be much wider than r²SCAN's, as it was by 1.5 to 2 eV in our tests of three dioxides.", "r²SCAN can choose the wrong magnetic order, or give one to a crystal that really has none."], "caution": "The crystal's structure or ground state is in some doubt; see the notes after the results.", "values": {"band_gap_eV": 2.4, "gap_type": "indirect", "least_direct_gap_eV": 2.51, "band_gap_with_spin_orbit_eV": null}, "structure": {"cell": {"a": 4.271}, "sites": [["Rb", "1a", 0, 0, 0], ["Am", "1b", 0.5, 0.5, 0.5], ["O", "3c", 0, 0.5, 0.5]], "relaxed_in": "r²SCAN", "starting_structure": "a guess, made by putting other elements into another crystal's structure, with its cell estimated from like compounds, by learned potentials and a fit to DFT's volumes"}, "ground_state": {"method": "r²SCAN", "program": "our DFT code", "energy_above_hull_meV_per_atom": 18, "band_gap_eV": 1.02, "band_gap_with_spin_orbit_eV": 0.81, "magnetic_order": "antiferromagnetic"}, "notes_on_the_results": {"notes": ["HSE06 with spin–orbit coupling isn't set up here for magnets. The change that the coupling makes in r²SCAN would leave a gap of 2.19 eV, but what it does to this partly filled shell there needn't hold in HSE06.", "The remaining notes are on the crystal's structure and ground state.", "The ground state's moments on americium are the spins alone, without the orbital moments that spin–orbit coupling brings. The real moments on americium, and their order, may be quite different, or they may vanish."]}, "run_times": {"this_property": ["Our DFT code, HSE06 single point with band energies, 2 runs (10 atoms, 4×4×4 k-mesh, bands at 1 k-point, spin-polarised): 49 to 54 s each on 16 vCPUs (Intel Xeon).", "Our DFT code, PBEsol+U single point, 2 runs (10 atoms, 16 k-points, spin-polarised): 5 to 6 s each on 4 vCPUs (Intel Xeon).", "Our DFT code, PBEsol+U search for the lowest filling of the orbitals (10 atoms, 16 k-points, spin-polarised, light settings): 5 s on 4 vCPUs (Intel Xeon).", "Together these used 29 vCPU-minutes."]}}